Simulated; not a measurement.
{"formula": "Ga2TeSeS", "space_group": "Cc", "property": "lattice thermal conductivity", "of": {"temperature_K": 600}, "method": {"name": "the phonons' Boltzmann equation with three-phonon, four-phonon and isotope scattering, and wave-like tunnelling between branches, on forces from r²SCAN+rVV10", "program": "The DFT code, phono3py 4.13 and FourPhonon 1.3, with our own scripts for the force constants", "known_error": "In our test of r²SCAN near 300 K on 44 crystals that are bonded in three dimensions, it lay typically 13% above single crystals' measured values and 50% above polycrystals', and one in ten was off by a factor of 2."}, "notes": ["Te and Se are ordered here on sites with like surroundings, over which a real sample may mix them at random. The conductivity is the ordered model's. Scattering by disorder is left out, so the disordered alloy's may be several times lower, above all where it mixes unlike masses.", "The conductivity is a mean over directions, for the perfect lattice as it is at 0 K, whether or not that survives to this temperature.", "The force constants were fitted to the forces in 142 randomly displaced supercells, with Born charges found by perturbation theory with r²SCAN.", "The strongest bonds set the cubic forces' share, which says little of a loosely held atom.", "The carriers' medians are weighted by the heat that each mode carries, and that of the free path needn't be the product of the other two. These medians follow whichever modes still carry the heat, so more scattering can raise them.", "Branches are counted from the lowest at each wavevector.", "The phonons' mesh has 990 wavevectors, and a listed mode's share of the heat is that of all its equivalent wavevectors together. The modes nearest Γ also stand for the longer waves that the mesh misses, so their shares, and those of the lowest frequencies, depend on the mesh. The four-phonon rates are sampled at random, so the lifetime and share of a mode that is scattered mostly that way can be far off.", "Tunnelling between branches is in the conductivity, and is left out of the shares of the heat and of the medians.", "An element's sites are numbered in the order in which the structure lists them.", "Wavevectors q are in the reciprocal axes of the conventional cell.", "The values leave out spin–orbit coupling.", "The remaining notes are on the crystal's structure and ground state.", "The gap in r²SCAN+rVV10 is typically 20 to 30% too narrow, by our tests."], "structure": {"cell": {"a": 11.7, "b": 6.903, "c": 7.631, "beta": 121.27}, "sites": [["Ga", "4a", 0, 0.0535, 0], ["Ga", "4a", 0.1623, 0.386, 0.5061], ["Te", "4a", 0.0105, 0.4183, 0.1072], ["Se", "4a", 0.3606, 0.412, 0.1233], ["S", "4a", 0.1977, 0.0896, 0.6377]], "relaxed_in": "r²SCAN+rVV10", "starting_structure": "a calculated one from the Open Quantum Materials Database"}, "values": {"conductivity_W_per_m_K": 2.0, "conductivity_by_axis_W_per_m_K": {"a": 2.0, "b": 1.7, "c": 2.7}, "principal_conductivities_W_per_m_K": [1.7, 1.7, 2.7], "isotopically_pure_conductivity_W_per_m_K": 2.1, "conductivity_in_100_nm_grains_W_per_m_K": 1.4, "conductivity_by_axis_within_one_100_nm_grain_W_per_m_K": {"a": 1.4, "b": 1.2, "c": 1.9}, "frequency_below_which_heat_is_carried_in_100_nm_grains_cm-1": {"50%": 41, "90%": 80}, "percent_of_heat_by_the_lowest_three_branches_in_100_nm_grains": 73, "lattice_thermal_diffusivity_mm2_per_s": 1.3, "isochoric_heat_capacity_MJ_per_m3_K": 1.54, "heat_carriers": {"median_free_path_nm": 34, "median_speed_km_per_s": 1.9, "median_lifetime_ps": 16, "percent_of_heat_capacity_that_carries_half_the_heat": 0.88}, "frequency_below_which_heat_is_carried_cm-1": {"50%": 35, "90%": 69}, "percent_of_heat_by_frequency_cm-1": {"0 to 10": 3, "10 to 20": 17, "20 to 30": 24, "30 to 40": 18, "40 to 50": 14, "50 to 60": 9, "60 to 70": 6, "70 to 80": 3, "80 to 90": 2, "over 90": 5}, "percent_of_heat_by_branch": {"1": 25, "2": 29, "3": 26, "4": 6, "5": 4, "6": 2, "7 to 30": 8}, "modes_that_carry_the_most_heat": [{"branch": 3, "at": "q = (0, 1/11, 1/9)", "equivalent_wavevectors": 4, "frequency_cm-1": 27, "speed_km_per_s": 3.8, "lifetime_ps": 30, "percent_of_heat": 2.2}, {"branch": 3, "at": "q = (1/5, 0, −1/9)", "equivalent_wavevectors": 2, "frequency_cm-1": 22, "speed_km_per_s": 3.5, "lifetime_ps": 50, "percent_of_heat": 2.1}, {"branch": 3, "at": "q = (1/5, 1/11, −1/9)", "equivalent_wavevectors": 4, "frequency_cm-1": 26, "speed_km_per_s": 3.4, "lifetime_ps": 32, "percent_of_heat": 2.0}, {"branch": 1, "at": "q = (0, 0, 1/9)", "equivalent_wavevectors": 2, "frequency_cm-1": 11, "speed_km_per_s": 1.9, "lifetime_ps": 160, "percent_of_heat": 1.8}, {"branch": 3, "at": "q = (0, 1/11, 0)", "equivalent_wavevectors": 2, "frequency_cm-1": 14, "speed_km_per_s": 3.2, "lifetime_ps": 74, "percent_of_heat": 1.8}, {"branch": 2, "at": "q = (0, 1/11, 0)", "equivalent_wavevectors": 2, "frequency_cm-1": 9, "speed_km_per_s": 2.1, "lifetime_ps": 160, "percent_of_heat": 1.6}, {"branch": 3, "at": "q = (0, 0, 1/9)", "equivalent_wavevectors": 2, "frequency_cm-1": 24, "speed_km_per_s": 4.1, "lifetime_ps": 29, "percent_of_heat": 1.6}, {"branch": 3, "at": "q = (1/5, 1/11, 0)", "equivalent_wavevectors": 4, "frequency_cm-1": 26, "speed_km_per_s": 3.1, "lifetime_ps": 28, "percent_of_heat": 1.4}], "heat_capacity_weighted_anharmonic_linewidth_percent_of_frequency": 2.8, "that_linewidth_without_four_phonon_scattering_percent": 1.2, "cubic_forces_at_classical_thermal_displacements_percent_of_harmonic": 25, "four_phonon_percent_of_heat_carrying_phonons_scattering": 21, "tunnelling_percent_of_conductivity": 6}, "ground_state": {"method": "r²SCAN+rVV10", "program": "dft", "energy_above_hull_meV_per_atom": 37, "magnetic_order": "none"}, "notes_on_the_results": {"notes": ["The direction of the lowest principal value lies along b.", "The conductivity would be 32% higher without four-phonon scattering, and 1% lower in the relaxation-time approximation.", "Our own correction for the longest sound waves, which phono3py's mesh samples poorly, gives 12% of the conductivity.", "The grains' walls are taken to scatter every phonon. The conductivity in grains includes 0.12 W/(m K) of tunnelling, which was calculated again with the walls' scattering added to the modes' widths. The values by axis within one grain include tunnelling.", "Tunnelling isn't calculated again for the mean values without four-phonon scattering and with one isotope of each element, but is held at 0.11 W/(m K).", "By the fitted force constants, the lowest optical mode at Γ is 51 cm⁻¹, moving the atoms mostly along b, with 38% of its kinetic energy on Ga (21% on Ga1 and 17% on Ga2), 32% on Te, 17% on S and 13% on Se; and the lowest mode of the waves that double the cell, at q = (1/2, 1/2, 0), is 38 cm⁻¹, with 37% of its kinetic energy on Ga (20% on Ga2 and 17% on Ga1), 32% on Te and 24% on Se. Under 40 cm⁻¹ the fit can be off by tens of cm⁻¹, and can hide a weak instability. A mode can be low because its atoms are heavy, so these shares needn't show which atom is held most loosely.", "A separate calculation of its harmonic spectrum, by frozen waves, found no imaginary mode at its own wavevectors."]}, "run_times": {"this_property": ["Drawing of randomly displaced supercells: 2 s on 4 vCPUs (AMD EPYC).", "r²SCAN+rVV10 single point, 146 runs: from 8 s (50 atoms, 6 k-points) to 33 s (50 atoms, 18 k-points) on 16 vCPUs, summing to 34 min.", "r²SCAN DFPT permittivity and Born charges with their ground state (10 atoms, 60 k-points, further k-points of its own for the field's response): 32 s on 16 vCPUs (AMD EPYC).", "phono3py and FourPhonon, phonon Boltzmann transport with three-phonon scattering and randomly sampled four-phonon processes, after a fit of force constants to given forces (10 atoms, 990 three-phonon q-points): 4.9 min on 16 vCPUs (Intel Xeon).", "Together these used 11 vCPU-hours."]}}